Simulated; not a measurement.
{"formula": "Pb3ZrF10", "space_group": "Cmcm", "property": "effective masses", "method": {"name": "r²SCAN without spin–orbit coupling or phonons, as the bare bands' conductivity masses, averaged over each edge's carriers at 300 K", "program": "The DFT code and BoltzTraP2 26.3.1"}, "notes": ["A carrier's mass is the harmonic mean over directions.", "The distance to the next band is the least at one k-point, among the states within 0.1 eV of the edge.", "Spin–orbit coupling on its heavy atoms can change the masses markedly.", "Coordinates of k are in the reciprocal axes of the conventional cell.", "The remaining notes are on the crystal's structure and ground state.", "The gap of a halide in r²SCAN is typically 25 to 35% too narrow, by our tests.", "With spin–orbit coupling a gap in r²SCAN is usually too narrow, so it needn't be nearer the real one than the gap without."], "caution": "Some of these results are doubtful; see the notes after them.", "structure": {"cell": {"a": 10.547, "b": 12.744, "c": 6.013}, "sites": [["Pb", "4c", 0, 0.1115, 0.25], ["Pb", "8g", 0.2151, 0.394, 0.25], ["Zr", "4c", 0, 0.6821, 0.25], ["F", "8e", 0.1363, 0, 0], ["F", "8f", 0, 0.3981, 0.0457], ["F", "8g", 0.167, 0.5899, 0.25], ["F", "16h", 0.121, 0.2256, 0.5394]], "relaxed_in": "r²SCAN", "starting_structure": "a measured one from the Crystallography Open Database"}, "values": {"electron_mass_mₑ": 1.4, "electron_masses_by_direction_mₑ": {"along c": 0.93, "along a": 1.3, "along b": 3.7}, "electron_density_of_states_mass_mₑ": 1.8, "effective_density_of_conduction_states_at_300_K_per_cm3": 6.1e+19, "conduction_bottom_at": "Γ", "distance_to_the_next_conduction_band_eV": 0.25, "hole_mass_mₑ": 8.7, "hole_masses_by_direction_mₑ": {"along c": 3.9, "along a": 16, "along b": 42}, "hole_density_of_states_mass_mₑ": 14, "effective_density_of_valence_states_at_300_K_per_cm3": 1.3e+21, "valence_top_at": "near k = (0, 0, 0.33)", "distance_to_the_next_valence_band_eV": 0.0}, "ground_state": {"method": "r²SCAN", "program": "dft", "energy_above_hull_meV_per_atom": 0, "magnetic_order": "none"}, "notes_on_the_results": {"on_the_method": {"known_error": "We have no test on bands as narrow as its holes', whose masses depend strongly on the functional, and whose real carriers often hop as small polarons."}}, "run_times": {"this_property": ["r²SCAN single point with band energies, 5 runs (28 atoms, 24 k-points): from 12 s (bands at 33 k-points) to 50 s (bands at 320 k-points) on 16 vCPUs (AMD EPYC), summing to 2.5 min.", "r²SCAN single point with band energies, 2 runs (28 atoms, 24 k-points): 10 s (bands at 1 k-point) and 17 s (bands at 4 k-points) on 4 vCPUs (AMD EPYC).", "BoltzTraP2, band interpolation and Boltzmann transport (28 atoms, 7 bands, 440 irreducible k-points): 9 s on 4 vCPUs (Intel Xeon).", "Together these used 43 vCPU-minutes."]}}